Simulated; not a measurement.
{"material": "amorphous Co₈₄Ta₁₆", "nominal_atomic_percent": {"Co": 84.0, "Ta": 16.0}, "how_its_cells_were_made": "The learned potential PET-OMat-S 1.0 cooled 4 melts of about 100 atoms (starting temperature 1900 to 2000 K) at 15 to 140 K/ps, with its pressure corrected to DFT's, to 45% of their starting temperature, and then to 300 K in a few ps. VASP, in r²SCAN at one k-point, with collinear spin from a ferromagnetic start, then relaxed each glass's atoms and volume at 0 K. So fast a quench leaves more disorder than a real glass has, and the composition may really crystallise or unmix.", "cell": "Number 1 of 4. One cell's values scatter about the glass's.", "atoms_in_the_cell": {"Co": 84, "Ta": 16}, "structure": {"method": "A learned potential's quench, relaxed in r²SCAN by VASP.", "cubic_cell_side_angstrom": 10.608, "positions_angstrom": {"Co": [[1.28, 0.73, 5.7], [3.0, 2.2, 6.7], [7.75, 0.5, 6.6], [6.09, 5.15, 7.41], [8.97, 3.93, 4.63], [2.62, 5.58, 2.44], [5.46, 6.88, 0.25], [7.09, 10.52, 0.49], [4.24, 1.01, 8.44], [7.13, 2.63, 7.02], [0.34, 9.12, 8.87], [6.45, 4.03, 5.31], [10.35, 1.93, 3.65], [5.78, 8.98, 9.47], [5.01, 3.13, 7.8], [2.32, 7.33, 8.4], [1.71, 2.8, 4.85], [0.61, 2.98, 10.45], [1.91, 0.62, 8.23], [7.46, 8.21, 0.45], [3.71, 9.5, 3.86], [3.11, 6.25, 0.22], [0.1, 1.1, 1.29], [0.77, 6.7, 3.7], [1.58, 9.21, 6.95], [9.38, 7.47, 9.74], [10.08, 8.41, 6.48], [9.13, 5.74, 3.09], [5.42, 2.83, 3.53], [3.45, 9.45, 8.55], [9.47, 8.04, 4.14], [7.66, 8.96, 5.72], [9.41, 9.86, 0.3], [8.88, 1.92, 8.37], [4.31, 7.16, 2.27], [6.58, 0.99, 8.95], [1.52, 6.97, 6.05], [9.52, 4.47, 9.73], [7.16, 4.39, 3.05], [9.8, 6.12, 5.42], [3.57, 8.51, 0.02], [5.49, 7.92, 4.26], [1.37, 9.01, 4.59], [9.61, 2.18, 6.0], [1.41, 2.79, 2.11], [1.67, 4.97, 9.49], [2.46, 1.32, 0.03], [3.77, 8.27, 6.39], [6.63, 2.31, 1.42], [6.09, 7.79, 7.02], [2.9, 3.81, 0.62], [5.32, 1.64, 5.92], [5.67, 10.04, 7.28], [1.08, 7.44, 10.37], [0.49, 4.36, 3.56], [2.47, 5.15, 4.8], [8.61, 1.62, 10.61], [2.84, 2.95, 8.98], [4.06, 1.98, 1.74], [8.34, 7.08, 7.21], [5.7, 0.48, 2.64], [4.92, 5.39, 3.76], [3.54, 10.57, 6.2], [5.44, 8.98, 1.53], [3.39, 10.33, 1.74], [4.72, 6.19, 5.89], [4.16, 3.7, 5.42], [6.75, 6.78, 2.38], [8.1, 5.59, 0.82], [0.01, 0.81, 9.57], [10.22, 0.2, 7.31], [4.84, 2.54, 10.22], [1.39, 9.87, 0.27], [8.55, 0.72, 2.28], [5.71, 10.17, 4.91], [4.56, 7.01, 8.58], [0.58, 4.52, 6.07], [1.67, 0.53, 3.17], [3.25, 3.56, 3.2], [4.82, 0.19, 0.01], [10.49, 9.75, 2.55], [3.13, 7.27, 4.29], [4.51, 4.83, 9.46], [3.68, 1.29, 4.16]], "Ta": [[5.27, 4.6, 1.35], [7.21, 6.42, 9.19], [7.36, 6.35, 4.95], [8.65, 4.48, 7.17], [7.54, 1.76, 4.23], [9.67, 10.41, 4.82], [7.53, 9.22, 3.08], [1.93, 8.17, 2.08], [7.08, 3.52, 9.63], [2.93, 5.02, 7.32], [0.52, 5.37, 1.11], [0.08, 6.23, 8.05], [8.22, 9.41, 8.57], [9.09, 3.31, 1.84], [0.6, 2.96, 7.84], [9.59, 7.66, 1.62]]}}, "density": {"method": "The volume that VASP's r²SCAN gave after the learned potential's quench.", "known_error": "Against 31 measured amorphous metals it was 3% high on average, and its root-mean-square error in a change was 9%.", "g_per_cm3": 10.9}}